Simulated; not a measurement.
{"reaction": "NbCl4(NHMe) → NbCl4 + NHMe", "what": "Loss of NHMe from tetrachloro(methylamido)niobium as a radical, in the gas", "ligands": {"NHMe": "methylamido"}, "about": "Each species is calculated as one uncharged molecule in vacuum, in its lowest form found, whatever its form in a real solid, liquid or vapour. Molecules are chosen to fill series, and some have never been made.", "series": ["Loss of X from NbCl4X as a radical, in the gas"], "method": {"program": "The DFT code, in Gaussian basis sets, with all electrons and scalar relativity (X2C).", "structures": "Shapes, conformers and spins were searched with the learned potential OrbMol-v2. The lowest few of each spin were then relaxed in PBE0-D3(BJ), which also gave the harmonic vibrations. That used x2c-TZVPPall on C and H, and the energies' basis on other atoms.", "energies": "Single points on those structures, each with a search for lower electronic states, in x2c-TZVPPall (quadruple zeta from K on) with added diffuse functions, and with no counterpoise correction. Open shells are unrestricted, and so is a singlet where that lowers it. Each species has the spin that is lowest in ωB97M-V, which is the main method. ωB97M(2) is a double hybrid. Its second-order term can fail badly for a partly filled d shell, above all in the first row.", "CCSD(T)": "On restricted Hartree–Fock orbitals, in x2c-TZVPPall, plus MP2's change on going to x2c-QZVPPall with added diffuse functions. Hf to Hg instead have cc-pwCVTZ-PP and cc-pwCVQZ-PP, with core potentials. The valence is correlated, with any shells just under it, and the rest is frozen. It isn't extrapolated to a complete basis.", "thermal_terms": "An ideal gas at 1 bar, of rigid rotors with PBE0-D3(BJ)'s unscaled harmonic vibrations. The entropy of modes under about 100 cm⁻¹ is damped by Grimme's formula. Only one conformer counts, so entropies and free energies of floppy molecules are rough. All the methods share these terms, and the spin–orbit shift.", "charges_and_bond_orders": "Intrinsic charges and spin populations come from the DFT code's own form of intrinsic atomic orbitals, and bond orders are Wiberg–Mayer indices in similar orbitals.", "spin_orbit_coupling": "Its shift is that of self-consistent two-component PBE0, in a triple-zeta basis with spin–orbit core potentials on heavy atoms. A light degenerate radical has its first-order lowering instead, and a free F, Cl or Br atom has its hydride's shift plus that lowering (an atom's from the DFT code's built-in PBE atom)."}, "check_against_measurements": "This reaction counts as unchecked, as the check had too few cases like it. On 30 measured transition metals' bond enthalpies (nearly all to F, Cl or methyl, and none of them to Zr or Hf), ωB97M-V is off by a mean of 18 kJ/mol (4.8%), and passes the marks that were set beforehand.", "check_of_the_search": "Of 139 random reactions that were searched again, with 2.5 times the effort and other random starts, 0 of 263 species and 2 of 32 saddles came out over 4 kJ/mol lower. The largest fall in a barrier was 41 kJ/mol (13%). The reaction enthalpies moved by a mean of 0.1 kJ/mol (0.04%). That leaves out 1 whose repeat hadn't ended.", "products_less_reactants": {"enthalpy_at_298_K_kJ_per_mol": {"ωB97M-V": 245.1, "PBE0-D3(BJ)": 247.5, "r²SCAN-D4": 255.3, "ωB97M(2)": 267.9, "CCSD(T)": 265.7}, "agreement": "The 5 values agree on its sign. They span 23 kJ/mol, or 9% of ωB97M-V's.", "its_parts_kJ_per_mol": {"ωB97M-V electronic energy": 257.6, "spin–orbit shift": -0.3, "PBE0-D3(BJ) zero-point energy": -14.1, "heating to 298 K": 1.8}, "PBE0-D3(BJ)_entropy_at_298_K_J_per_mol_K": 174, "ωB97M-V_Gibbs_energy_at_1_bar_kJ_per_mol": {"298 K": 193, "500 K": 157, "700 K": 122}, "D3(BJ)_dispersion's_part_of_PBE0's_value_kJ_per_mol": 15.0}, "the_broken_bond_in_PBE0-D3(BJ)": {"ligand": "NHMe", "distances_Å": {"Nb–N": 1.928}, "bond_order": 1.19, "relaxed_force_constant_N_per_m": 358, "ligand's_intrinsic_charge_e": -0.09, "ligand's_Bader_charge_e": -0.32, "electronic_energy_to_part_the_unrelaxed_fragments_kJ_per_mol": 359, "their_relaxation_afterwards_kJ_per_mol": {"the rest": -89, "the ligand": -11}}, "ceilings_on_the_rate": {"method": "A rough ceiling, as no path was searched: the equilibrium constant, times the rate at which the two products would rejoin if every collision of hard spheres 5 Å across did so, and at most kT/h. A barrier to rejoining, a change of spin or the need to line up makes the real rate lower, perhaps by powers of ten. It's the forward rate alone, in the high-pressure limit, so a small molecule at a reactor's pressure can be far slower, and a surface far faster. The rates aren't checked against measurements, and an error of 10 kJ/mol changes one 8-fold at 300 °C. The methods share their entropies, whose error can be tenfold too, and isn't in the spread.", "200 °C": {"log10_of_the_rate_per_s": {"ωB97M-V": -8.0, "PBE0-D3(BJ)": -8.3, "r²SCAN-D4": -9.1, "ωB97M(2)": -10.5, "CCSD(T)": -10.3}, "spread_across_methods_in_powers_of_ten": 2.5, "in_ωB97M-V": {"set_by": "the products' parting", "ΔH_kJ_per_mol": 243, "log10_of_the_prefactor_of_exp(−ΔH/RT)_per_s": 18.9}}, "300 °C": {"log10_of_the_rate_per_s": {"ωB97M-V": -3.3, "PBE0-D3(BJ)": -3.6, "r²SCAN-D4": -4.3, "ωB97M(2)": -5.4, "CCSD(T)": -5.2}, "spread_across_methods_in_powers_of_ten": 2.1, "in_ωB97M-V": {"set_by": "the products' parting", "ΔH_kJ_per_mol": 242, "log10_of_the_prefactor_of_exp(−ΔH/RT)_per_s": 18.7}}, "400 °C": {"log10_of_the_rate_per_s": {"ωB97M-V": -0.1, "PBE0-D3(BJ)": -0.2, "r²SCAN-D4": -0.8, "ωB97M(2)": -1.8, "CCSD(T)": -1.7}, "spread_across_methods_in_powers_of_ten": 1.8, "in_ωB97M-V": {"set_by": "the products' parting", "ΔH_kJ_per_mol": 241, "log10_of_the_prefactor_of_exp(−ΔH/RT)_per_s": 18.6}}}, "species": [{"species": "NbCl4(NHMe)", "name": "tetrachloro(methylamido)niobium", "formula": "CH4Cl4NNb", "spin": "singlet", "starts_relaxed": {"by the learned potential": 24, "by DFT, until clearly higher": 1}, "in_PBE0-D3(BJ)": {"bonds_to_the_centre": [{"ligand": "Cl", "count": 2, "distances_Å": {"Nb–Cl": 2.29}, "bond_order": 0.95, "relaxed_force_constant_N_per_m": 222, "ligand's_intrinsic_charge_e": -0.31}, {"ligand": "Cl", "count": 1, "distances_Å": {"Nb–Cl": 2.331}, "bond_order": 0.9, "relaxed_force_constant_N_per_m": 196, "ligand's_intrinsic_charge_e": -0.35}, {"ligand": "Cl", "count": 1, "distances_Å": {"Nb–Cl": 2.316}, "bond_order": 0.94, "relaxed_force_constant_N_per_m": 208, "ligand's_intrinsic_charge_e": -0.31}, {"ligand": "NHMe", "count": 1, "distances_Å": {"Nb–N": 1.928}, "bond_order": 1.19, "relaxed_force_constant_N_per_m": 358, "ligand's_intrinsic_charge_e": -0.09}], "angles_degrees": {"Cl–Nb–Cl": [92, 125, 173], "Cl–Nb–N": [86, 87, 118]}, "centre's_charge_e": {"intrinsic": 1.37, "Bader": 2.47}, "dipole_moment_D": 3.27, "highest_filled_level_eV": -8.26, "orbital_gap_eV": 4.42, "zero_point_energy_kJ_per_mol": 155.6, "entropy_at_298_K_J_per_mol_K": 449, "strongest_harmonic_infrared_bands_[cm⁻¹,km/mol]": [[395, 272], [422, 65], [464, 137], [597, 65], [1137, 93]], "atoms_Å": "Nb 0.000 0.000 0.000; Cl -1.510 1.653 -0.481; Cl -1.608 -1.656 -0.325; Cl 1.734 1.530 0.109; Cl 0.459 -0.766 2.110; C 2.210 -0.516 -2.157; N 0.960 -0.795 -1.472; H 3.055 -0.588 -1.471; H 2.353 -1.237 -2.962; H 2.205 0.487 -2.584; H 0.479 -1.598 -1.853"}}, {"species": "NbCl4", "name": "niobium tetrachloride", "formula": "Cl4Nb", "spin": "doublet", "⟨S²⟩_in_ωB97M-V": 0.753, "starts_relaxed": {"by the learned potential": 16, "by DFT, until clearly higher": 5}, "in_PBE0-D3(BJ)": {"bonds_to_the_centre": [{"ligand": "Cl", "count": 4, "distances_Å": {"Nb–Cl": 2.266}, "bond_order": 1.05, "relaxed_force_constant_N_per_m": 267, "ligand's_intrinsic_charge_e": -0.29}], "angles_degrees": {"Cl–Nb–Cl": [106, 118]}, "centre's_charge_e": {"intrinsic": 1.18, "Bader": 2.12}, "centre's_intrinsic_spin_population": 0.91, "dipole_moment_D": 0.0, "highest_filled_level_eV": -6.36, "orbital_gap_eV": 2.58, "zero_point_energy_kJ_per_mol": 13.0, "entropy_at_298_K_J_per_mol_K": 378, "strongest_harmonic_infrared_bands_[cm⁻¹,km/mol]": [[109, 4], [415, 103], [442, 233]], "atoms_Å": "Nb 0.000 0.000 0.000; Cl 0.593 -2.025 -0.827; Cl -2.192 0.345 0.462; Cl 0.523 1.496 -1.620; Cl 1.076 0.185 1.986"}}, {"species": "NHMe", "name": "methylaminyl radical", "formula": "CH4N", "smiles": "C[NH]", "spin": "doublet", "⟨S²⟩_in_ωB97M-V": 0.754}], "run_times": ["search over shapes, conformers and spins, with the learned potential OrbMol-v2, 3 runs (5 to 11 atoms): 15 to 78 s each on 4 vCPUs (AMD EPYC).", "PBE0-D3(BJ) relaxations and vibrations, in the DFT code (11 atoms): 239 s on 8 vCPUs (AMD EPYC).", "single points in four functionals, with PBE0's charges and bond orders, in the DFT code (11 atoms): 106 s on 8 vCPUs (AMD EPYC).", "PBE0-D3(BJ) relaxations and vibrations, in the DFT code, 2 runs (5 to 6 atoms): 23 to 1,064 s each on 4 vCPUs (AMD EPYC).", "single points in four functionals, with PBE0's charges and bond orders, in the DFT code, 2 runs (5 to 6 atoms): 20 to 100 s each on 4 vCPUs (AMD EPYC).", "PBE0 single points without and with spin–orbit coupling, in the DFT code, 3 runs (5 to 11 atoms): 8 to 57 s each on 4 vCPUs (AMD EPYC).", "CCSD(T) in a triple-zeta basis, and MP2 in a quadruple-zeta one, in the DFT code (11 atoms): 150 s on 16 vCPUs (AMD EPYC).", "CCSD(T) in a triple-zeta basis, and MP2 in a quadruple-zeta one, in the DFT code (5 atoms): 465 s on 8 vCPUs (AMD EPYC).", "CCSD(T) in a triple-zeta basis, and MP2 in a quadruple-zeta one, in the DFT code (6 atoms): 11 s on 4 vCPUs (AMD EPYC).", "PBE0-D3(BJ) single points of the two unrelaxed fragments, in the DFT code (5 atoms): 16 s on 4 vCPUs (AMD EPYC)."]}